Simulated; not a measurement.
{"formula": "Sr2ZrTaO6", "space_group": "C2/m", "property": "relaxed structure and formation energy", "method": {"name": "r²SCAN", "program": "dft", "known_error": "On oxides and halides in our tests, it missed measured formation enthalpies by 0.07 eV per atom and volumes by 1% on average. Its competing phases and elements may have used any of our builds. Put on one zero, their energies agreed within 0.13 meV per atom in nine of ten, but about one magnetic run in fifty ended in another state."}, "notes": ["The values with spin–orbit coupling rest on a further run, with no atom moved. All the others leave it out.", "The hull is built from a list of measured and predicted phases of these elements, in the same method. Most of those were relaxed by a learned potential and then loosely by DFT, which in a few left the potential's cell as it was.", "In our tests the cohesive energies of 22 transition metals missed by 0.4 eV per atom on average, and a compound carries its elements' errors in proportion.", "The states at the Fermi level are averaged over about 0.1 eV.", "A label such as O1 counts that element's sites, in the structure's order.", "Our list of phases has no other structure of this formula, so none was compared."], "values": {"formation_energy_eV_per_atom": -3.347, "energy_above_hull_meV_per_atom": 47, "cohesive_energy_eV_per_atom": 6.77, "band_gap_eV": 0.0, "states_at_fermi_level_per_eV_per_atom": 0.22, "unenhanced_sommerfeld_coefficient_mJ_per_K2_per_mol_of_atoms": 0.52, "density_g_per_cm3": 6.68, "volume_Å3_per_atom": 13.51, "magnetic_order": "none", "formation_energy_with_spin_orbit_eV_per_atom": -3.346, "band_gap_with_spin_orbit_eV": 0.0, "states_at_fermi_level_with_spin_orbit_per_eV_per_atom": 0.22, "dimensions_of_bonding": 3, "is_polar": false, "nearest_neighbours_Å": {"Ta–O": 2.01, "Zr–O": 2.1, "Sr–O": 2.57}, "neighbours": {"Sr": "11 O at 2.57 to 3.10 Å [1 more O at 3.22 Å]", "Zr": "6 O (2 at 2.10 and 4 at 2.11 Å) [ZrO₆ octahedron]", "Ta": "6 O at 2.01 Å [TaO₆ octahedron]", "O1": "1 Ta at 2.01 Å, 1 Zr at 2.10 Å (Ta–O–Zr 160°) and 3 Sr (1 at 2.57 and 2 at 2.91 Å)", "O2": "1 Ta at 2.01 Å, 1 Zr at 2.11 Å (Ta–O–Zr 165°) and 4 Sr (2 at 2.67 to 2.68 and 2 at 3.08 to 3.10 Å)"}, "shortest_distances_of_other_pairs_Å": {"Sr–Ta": 3.51, "Sr–Zr": 3.51}, "lowest_mixture_of_other_formulas": [{"formula": "SrZrO3", "space_group": "Pnma", "share_of_atoms": 0.5, "formation_energy_eV_per_atom": -3.592, "structure_is_from": "the Materials Project"}, {"formula": "Sr5Ta4O15", "space_group": "P-3c1", "share_of_atoms": 0.48, "formation_energy_eV_per_atom": -3.329, "structure_is_from": "the Materials Project"}, {"formula": "Ta", "space_group": "P-42_1m", "share_of_atoms": 0.02, "formation_energy_eV_per_atom": -0.01, "lies_below_the_elements_reference": true, "structure_is_from": "the Materials Project"}], "energy_above_that_mixture_meV_per_atom": 47}, "structure": {"cell": {"a": 9.946, "b": 5.759, "c": 5.79, "beta": 125.45}, "sites": [["Sr", "4i", 0.2494, 0, 0.7438], ["Zr", "2a", 0, 0, 0], ["Ta", "2d", 0, 0.5, 0.5], ["O", "4i", 0.2561, 0, 0.1942], ["O", "8j", 0.0329, 0.2551, 0.2891]], "relaxed_in": "r²SCAN", "before_relaxation": {"source": "a calculated one from the Alexandria database", "space_group": "P-1", "cell": {"a": 5.79, "b": 5.804, "c": 5.807, "alpha": 119.56, "beta": 119.73, "gamma": 90.35}, "sites": [["Sr", "2i", 0.2511, 0.7423, 0.4949], ["Zr", "1a", 0, 0, 0], ["Ta", "1e", 0.5, 0.5, 0], ["O", "2i", 0.2164, 0.7039, 0.9998], ["O", "2i", 0.2679, 0.1917, 0.946], ["O", "2i", 0.2848, 0.2871, 0.5121]]}}, "notes_on_the_results": {"notes": ["DFT reaches this structure both by itself and after a learned potential has taken the relaxation's first steps. No distortion of lower symmetry was looked for, except any that an order of spins or orbitals brings, so the crystal may be unstable against one.", "The crystal's relaxation began in space group P-1 with 10 atoms in the primitive cell, and ended within 0.03 Å of the higher symmetry of space group C2/m.", "Through its 11 O, Sr shares faces with 4 Sr, 3 Zr and 3 Ta, edges with 2 Sr, 1 Zr and 1 Ta, and corners with 10 Sr. Through its 6 O, Zr shares faces with 6 Sr, edges with 2 Sr, and corners with 6 Ta. Through its 6 O, Ta shares faces with 6 Sr, edges with 2 Sr, and corners with 6 Zr.", "The formation energy is relative to fcc Sr (ferromagnetic in r²SCAN, unlike the real metal; the moments lower that metal by about 8 meV per Sr atom), ω-Zr (lower in r²SCAN than its usual form), bcc Ta and O₂ molecules.", "No lower state came from starting with parallel or opposed spins. The first, coarse run had moments, which died in the relaxation."]}, "run_times": {"relaxation_and_ground_state": ["The learned potential PET-MAD, first guess at the structure, which DFT may not use (10 atoms): 12 s on 4 vCPUs (Intel Xeon).", "r²SCAN single point, 3 runs (10 atoms): from 33 s to 39 s (both of those: 4×4×4 k-mesh, spin-polarised) on 4 vCPUs (Intel Xeon), summing to 1.8 min.", "r²SCAN single point, 12 runs (spin-polarised, light settings): from 8 s (10 atoms, 6×6×6 k-mesh) to 22 s (20 atoms, 108 k-points) on 16 vCPUs (AMD EPYC), summing to 2.9 min.", "r²SCAN relaxation, 5 runs (10 atoms): from 16 s (5×5×5 k-mesh, spin-polarised, 5 steps) to 42 s (7×7×7 k-mesh, spin-polarised, 7 steps) on 16 vCPUs (AMD EPYC), summing to 2.3 min.", "r²SCAN single point with band energies (10 atoms, 7×7×7 k-mesh, bands at 868 k-points): 12 s on 16 vCPUs (AMD EPYC).", "r²SCAN single point with density of states (10 atoms, 5×5×5 k-mesh, 10×10×10 k-mesh for the density of states): 12 s on 16 vCPUs (AMD EPYC).", "r²SCAN+SOC single point with density of states (10 atoms, 5×5×5 k-mesh, 10×10×10 k-mesh for the density of states): 42 s on 16 vCPUs (AMD EPYC).", "Together these used 1.8 vCPU-hours."]}}